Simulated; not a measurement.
{"material": "amorphous AlLaO₃ on 4H-SiC", "family": "amorphous insulators on GaN and silicon carbide", "design": {"channel": "4H-SiC", "host": "La", "guest": "Al", "share": 0.5, "nitrogen": 0}, "what": "one cell of amorphous AlLaO₃", "formula": "Al21La21O63", "method": "Quenched from the melt with the learned potential PET-MAD, which also gave the vibrations, and relaxed with its cell in r²SCAN (our DFT code). The gap with vibrations is from one snapshot, so its difference from the gap at rest is noisy. A gap is at Γ. It passes over one filled level for every 20 anions, and up to as many empty ones that are spread over fewer than ten atoms. The optical permittivity is from r²SCAN in VASP.", "check_against_measurements": {"summary": "Barriers for holes were compared with 18 photoemission values from three groups, mostly of simple oxides on GaN. A change of insulator within one group's values was 0.63 eV off, against 1.03 eV for predicting no change, but among the metal oxides alone it was hardly better than predicting no change. Barriers for electrons failed the same check (1.6 eV off, no better than no change), and oxynitrides, the interface's own dipole and the other properties are unchecked.", "properties": {"barrier for holes": {"bar": "missed, with an error in a change of 0.63 eV, where 0.5 was allowed and predicting no change gives 1.03", "least_change_taken_as_resolved": "0.65 eV"}}, "failed": {"barrier for electrons": "an error in a change of 1.63 eV, against a bar of 0.50 and 1.60 for predicting no change"}}, "caveats": ["The hybrid's gaps of these glasses can miss those of real films by about 2 eV either way. Silica's is 9.9 eV against a measured 8.9 (Afanas'ev and Stesmans, 2000), and MgO's barriers on GaN are 2.3 eV for holes and 0.1 for electrons, against a measured 1.2 and 2.8 (Supardan and colleagues, 2019)."], "caution": "Some of these results are doubtful; see the notes after them.", "quench_ps": 14.7, "partly_crystallised": false, "density_g_cm3": 4.832, "optical_permittivity_zz": 3.422, "gap_ev": {"r2scan": 4.342, "hse06": 5.389, "dielectric_dependent_pbe0": 6.514, "dielectric_dependent_pbe0_with_vibrations": 6.238}, "cations": {"Al": {"anions_around": 4.095, "median_bond_angstrom": 1.767}, "La": {"anions_around": 6.857, "median_bond_angstrom": 2.507}}, "largest_force_left_ev_angstrom": 0.035, "structure_from_learned_potential": {"lattice_angstrom": [[11.56, 0.0, 0.0], [0.0, 11.56, 0.0], [0.0, 0.0, 11.56]], "sites_fractional": [["Al", 0.2164, 0.8864, 0.6679], ["O", 0.6638, 0.0461, 0.4025], ["Al", 0.741, 0.6448, 0.9602], ["La", 0.1912, 0.4033, 0.0824], ["Al", 0.0485, 0.6357, 0.4103], ["La", 0.9, 0.4117, 0.3183], ["O", 0.9225, 0.3839, 0.8664], ["La", 0.4903, 0.3788, 0.6543], ["La", 0.0435, 0.1403, 0.5372], ["O", 0.331, 0.4077, 0.3715], ["La", 0.1832, 0.9319, 0.0543], ["O", 0.446, 0.7426, 0.7424], ["O", 0.5575, 0.8162, 0.5036], ["O", 0.036, 0.3466, 0.6599], ["O", 0.7985, 0.0327, 0.1848], ["O", 0.8476, 0.3182, 0.4962], ["O", 0.8007, 0.1236, 0.7373], ["Al", 0.1157, 0.1631, 0.27], ["O", 0.2887, 0.4835, 0.6908], ["O", 0.2111, 0.2253, 0.1719], ["La", 0.4251, 0.671, 0.0999], ["Al", 0.2359, 0.4829, 0.8343], ["O", 0.8612, 0.2406, 0.0746], ["Al", 0.438, 0.974, 0.236], ["Al", 0.7066, 0.2269, 0.0534], ["O", 0.0317, 0.0724, 0.1769], ["La", 0.9183, 0.8875, 0.2841], ["O", 0.1316, 0.5799, 0.889], ["O", 0.3421, 0.8757, 0.1745], ["O", 0.0594, 0.2728, 0.3614], ["O", 0.965, 0.6117, 0.2864], ["O", 0.0403, 0.1552, 0.8049], ["La", 0.2741, 0.1545, 0.7947], ["O", 0.651, 0.2178, 0.1986], ["Al", 0.1695, 0.7228, 0.8632], ["O", 0.4826, 0.0439, 0.5909], ["La", 0.3596, 0.6528, 0.5942], ["La", 0.6516, 0.6396, 0.4185], ["Al", 0.9189, 0.8564, 0.9272], ["O", 0.4539, 0.2104, 0.7647], ["O", 0.5123, 0.4928, 0.1067], ["O", 0.6929, 0.3551, 0.7055], ["Al", 0.9065, 0.0989, 0.0981], ["Al", 0.3082, 0.551, 0.3205], ["O", 0.7234, 0.9167, 0.6212], ["Al", 0.4553, 0.4218, 0.9855], ["O", 0.7037, 0.4708, 0.3243], ["O", 0.2988, 0.7767, 0.9384], ["Al", 0.0364, 0.3079, 0.8063], ["O", 0.2483, 0.2228, 0.5825], ["O", 0.881, 0.8167, 0.0831], ["O", 0.6199, 0.7068, 0.033], ["O", 0.4068, 0.9595, 0.3832], ["La", 0.6814, 0.9042, 0.0326], ["La", 0.8644, 0.4668, 0.6487], ["O", 0.6578, 0.1105, 0.9731], ["O", 0.7154, 0.3625, 0.9822], ["O", 0.5314, 0.91, 0.881], ["La", 0.7266, 0.1852, 0.548], ["La", 0.6494, 0.7301, 0.7139], ["La", 0.0111, 0.6487, 0.0985], ["O", 0.8406, 0.557, 0.0314], ["O", 0.9424, 0.92, 0.7847], ["O", 0.037, 0.7824, 0.442], ["La", 0.2151, 0.8656, 0.3643], ["Al", 0.8754, 0.4013, 0.0112], ["O", 0.3148, 0.8503, 0.5548], ["O", 0.7853, 0.6513, 0.5875], ["O", 0.2058, 0.6141, 0.4197], ["O", 0.7153, 0.5626, 0.831], ["O", 0.4437, 0.6213, 0.3182], ["Al", 0.9163, 0.067, 0.8163], ["O", 0.3332, 0.5052, 0.9503], ["Al", 0.6686, 0.0743, 0.2535], ["Al", 0.4482, 0.9168, 0.5228], ["O", 0.0004, 0.5157, 0.4902], ["Al", 0.6821, 0.9098, 0.4743], ["O", 0.1754, 0.3435, 0.8665], ["Al", 0.6739, 0.4169, 0.8459], ["O", 0.9032, 0.0183, 0.9673], ["O", 0.1097, 0.9685, 0.6076], ["O", 0.5814, 0.9594, 0.1984], ["La", 0.1714, 0.4042, 0.5211], ["O", 0.1016, 0.8251, 0.2035], ["O", 0.5448, 0.2802, 0.4792], ["La", 0.9215, 0.8527, 0.5987], ["O", 0.0638, 0.8002, 0.9423], ["O", 0.54, 0.5719, 0.5844], ["O", 0.4149, 0.1237, 0.2263], ["O", 0.3005, 0.9495, 0.7777], ["La", 0.5974, 0.0748, 0.7816], ["O", 0.5246, 0.4196, 0.8543], ["O", 0.1801, 0.7472, 0.7151], ["Al", 0.3405, 0.1753, 0.106], ["O", 0.1772, 0.0671, 0.3714], ["O", 0.9074, 0.0164, 0.4713], ["Al", 0.3987, 0.8475, 0.8406], ["O", 0.3969, 0.3021, 0.054], ["O", 0.7633, 0.814, 0.3892], ["O", 0.2467, 0.5691, 0.182], ["La", 0.5374, 0.3802, 0.2719], ["O", 0.7916, 0.774, 0.8834], ["O", 0.298, 0.085, 0.9934], ["La", 0.3814, 0.1624, 0.4445], ["O", 0.995, 0.4239, 0.1137]]}, "structure_after_r2scan": {"lattice_angstrom": [[11.635, 0.045, 0.042], [0.045, 11.673, -0.115], [0.042, -0.115, 11.366]], "sites_fractional": [["Al", 0.2072, 0.8785, 0.6684], ["O", 0.6508, 0.0489, 0.4048], ["Al", 0.7469, 0.6465, 0.9581], ["La", 0.1945, 0.4, 0.0844], ["Al", 0.0464, 0.6371, 0.413], ["La", 0.9017, 0.4135, 0.3155], ["O", 0.9256, 0.3811, 0.8648], ["La", 0.496, 0.3815, 0.6543], ["La", 0.0472, 0.1398, 0.5416], ["O", 0.3332, 0.4176, 0.3722], ["La", 0.185, 0.9332, 0.0539], ["O", 0.442, 0.7436, 0.739], ["O", 0.5533, 0.8168, 0.5047], ["O", 0.0364, 0.3435, 0.6561], ["O", 0.7942, 0.0359, 0.1861], ["O", 0.848, 0.3245, 0.4934], ["O", 0.8125, 0.1214, 0.7322], ["Al", 0.1171, 0.1654, 0.2706], ["O", 0.2927, 0.4819, 0.6888], ["O", 0.2144, 0.224, 0.1723], ["La", 0.4251, 0.6694, 0.0981], ["Al", 0.2387, 0.479, 0.8342], ["O", 0.8614, 0.2427, 0.0827], ["Al", 0.4351, 0.9685, 0.2369], ["Al", 0.7087, 0.2284, 0.0543], ["O", 0.0295, 0.076, 0.1798], ["La", 0.9136, 0.8915, 0.282], ["O", 0.1366, 0.578, 0.8925], ["O", 0.339, 0.8732, 0.1732], ["O", 0.0635, 0.2775, 0.3634], ["O", 0.9662, 0.6082, 0.2863], ["O", 0.0468, 0.1532, 0.7997], ["La", 0.2838, 0.1499, 0.7894], ["O", 0.6464, 0.2174, 0.1994], ["Al", 0.1712, 0.7193, 0.8635], ["O", 0.4622, 0.0358, 0.6033], ["La", 0.3593, 0.6479, 0.588], ["La", 0.654, 0.6451, 0.4158], ["Al", 0.9221, 0.8563, 0.9269], ["O", 0.461, 0.2129, 0.7629], ["O", 0.5113, 0.4929, 0.1113], ["O", 0.6979, 0.3524, 0.7047], ["Al", 0.9046, 0.101, 0.1015], ["Al", 0.3064, 0.5576, 0.3194], ["O", 0.7094, 0.926, 0.6258], ["Al", 0.4581, 0.4178, 0.9889], ["O", 0.7046, 0.4731, 0.3265], ["O", 0.2997, 0.7738, 0.9383], ["Al", 0.0405, 0.3051, 0.8037], ["O", 0.2498, 0.2234, 0.5828], ["O", 0.8778, 0.8185, 0.0821], ["O", 0.6206, 0.7086, 0.0241], ["O", 0.4025, 0.9543, 0.3859], ["La", 0.6805, 0.905, 0.0275], ["La", 0.8661, 0.4692, 0.6486], ["O", 0.6656, 0.1104, 0.9704], ["O", 0.7207, 0.3629, 0.9846], ["O", 0.5279, 0.9126, 0.876], ["La", 0.7388, 0.1866, 0.5463], ["La", 0.6434, 0.7276, 0.7163], ["La", 0.0147, 0.6487, 0.0977], ["O", 0.8435, 0.5581, 0.0313], ["O", 0.9491, 0.919, 0.7834], ["O", 0.0269, 0.783, 0.4421], ["La", 0.2055, 0.8696, 0.3705], ["Al", 0.8781, 0.4026, 0.0112], ["O", 0.3087, 0.8412, 0.5551], ["O", 0.7851, 0.659, 0.587], ["O", 0.2023, 0.6184, 0.4208], ["O", 0.7216, 0.5602, 0.8283], ["O", 0.4392, 0.6295, 0.3202], ["Al", 0.9238, 0.0661, 0.8163], ["O", 0.3358, 0.4973, 0.9514], ["Al", 0.6606, 0.0748, 0.2527], ["Al", 0.4385, 0.91, 0.5274], ["O", 0.0014, 0.5186, 0.4936], ["Al", 0.6704, 0.9149, 0.4761], ["O", 0.1783, 0.3413, 0.864], ["Al", 0.6793, 0.4167, 0.8473], ["O", 0.9082, 0.0191, 0.9683], ["O", 0.1097, 0.9622, 0.5967], ["O", 0.5789, 0.9557, 0.1973], ["La", 0.1719, 0.403, 0.5171], ["O", 0.0972, 0.8274, 0.2034], ["O", 0.5444, 0.2786, 0.4787], ["La", 0.908, 0.8585, 0.5956], ["O", 0.065, 0.7983, 0.9429], ["O", 0.5445, 0.5731, 0.5814], ["O", 0.4147, 0.1174, 0.2286], ["O", 0.2878, 0.9432, 0.7819], ["La", 0.602, 0.0733, 0.7767], ["O", 0.5318, 0.4214, 0.8579], ["O", 0.175, 0.7404, 0.7131], ["Al", 0.3449, 0.1736, 0.1072], ["O", 0.1765, 0.0692, 0.3712], ["O", 0.8998, 0.0275, 0.4732], ["Al", 0.395, 0.8491, 0.8395], ["O", 0.4036, 0.2986, 0.0581], ["O", 0.7595, 0.8228, 0.3918], ["O", 0.2443, 0.571, 0.1797], ["La", 0.5377, 0.3821, 0.279], ["O", 0.7962, 0.7738, 0.8788], ["O", 0.3019, 0.083, 0.9926], ["La", 0.387, 0.1557, 0.4502], ["O", 0.9988, 0.4237, 0.1109]]}, "notes_on_the_results": {"known_limit": "Against 12 measured cases on GaN and SiC, ten of this method's conduction edges were within about 0.8 eV, as often high as low. MgO's was about 3 eV too low, and that of an oxide of Al and Ti 1.5 eV too high. So a change in the barrier for electrons between insulators was no better than predicting none. "}, "run_times": ["r²SCAN and HSE06 on the channel's crystal in our DFT code (8 atoms): 8 s on 16 vCPUs (Intel Xeon).", "melt, quench and vibrations of the glass with PET-MAD, 6 runs (105 atoms): 854 to 948 s each on 4 vCPUs (Intel Xeon).", "r²SCAN relaxation of the glass in our DFT code, 6 runs (105 atoms): 147 to 746 s each on 16 vCPUs (AMD EPYC, Intel Xeon).", "levels of the glass in our DFT code, once with HSE06 and twice with dielectric-dependent PBE0, 6 runs (105 atoms): 318 to 396 s each on 16 vCPUs (AMD EPYC, Intel Xeon).", "melt and quench of the insulator on the channel with PET-MAD, 10 runs (280 atoms): 1,073 to 2,052 s each on 16 vCPUs (AMD EPYC, Intel Xeon).", "r²SCAN relaxation of the stack in our DFT code, 10 runs (376 atoms): 181 to 873 s each on 16 vCPUs (AMD EPYC, Intel Xeon)."]}